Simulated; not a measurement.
{"formula": "BaRhSn2", "space_group": "Cmcm", "property": "electric field gradients and quadrupole couplings", "method": {"name": "r²SCAN", "program": "dft", "known_error": "In our tests on 74 crystals, 83 quadrupole couplings of various elements lay typically 10% from the measured ones, and within 25% four times in five, though small ones can be far off."}, "notes": ["The gradients are for atoms at rest. Vzz is the tensor's principal value of largest size. A coupling is the size of eQVzz/h, for the isotope's tabulated quadrupole moment Q (Stone, IAEA, INDC(NDS)-0833, 2021).", "Spin–orbit coupling is left out, which can move the gradients at and beside Sn. In our tests it moved some heavy elements' by next to nothing, and Bi's in Bi₂Se₃ by over half."], "caution": "Some of these results are doubtful; see the notes after them.", "structure": {"cell": {"a": 4.402, "b": 12.691, "c": 7.693}, "sites": [["Ba", "4c", 0, 0.0513, 0.25], ["Rh", "4c", 0, 0.7818, 0.25], ["Sn", "8f", 0, 0.3313, 0.0528]], "relaxed_in": "r²SCAN", "starting_structure": "a calculated one from the Alexandria database"}, "values": {"sites": {"Ba": {"Vzz_1e21_V_per_m2": -9.85, "asymmetry": 0.83, "Vzz_axis": "along b (towards a neighbouring Rh)", "isotope": "137Ba", "quadrupole_coupling_size_MHz": 56.2, "highest_NQR_line_MHz": 31.2}, "Rh": {"Vzz_1e21_V_per_m2": -3.24, "asymmetry": 0.56}, "Sn": {"Vzz_1e21_V_per_m2": 8.69, "asymmetry": 0.43}}}, "ground_state": {"method": "r²SCAN", "program": "dft", "energy_above_hull_meV_per_atom": 0, "magnetic_order": "none"}, "notes_on_the_results": {"notes": ["At Rh and Sn, a coarser mesh of k-points may change the gradient by up to a quarter, or by 0.04 × 10²¹ V/m² where it is small.", "Where the asymmetry is near 1, Vzz's sign and axis say little."]}, "run_times": {"this_property": ["r²SCAN single point with electric field gradients, 2 runs (8 atoms): 14 s (900 k-points) and 24 s (1,920 k-points) on 16 vCPUs (AMD EPYC)."]}}